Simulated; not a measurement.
{"material": "amorphous Sn₃₈Zn₃₂In₃₀ oxide", "family": "amorphous oxide semiconductors", "design": {"base": "In", "second": "Zn", "second_percent": 32, "third": "Sn", "third_percent": 38, "fourth": null, "fourth_percent": 0}, "nominal_atomic_percent": {"In": 11.86, "O": 60.47, "Sn": 15.02, "Zn": 12.65}, "method": "One cell of this glass, which learned potentials quenched from the melt and DFT then relaxed. One cell's values scatter about the glass's. Springs kept the hot anions from pairing. So fast a quench leaves more disorder than a real glass has, and the composition may really crystallise or unmix. VASP then calculated the cells in r²SCAN+rVV10 at one k-point, without spin. A cell counts as relaxed if no force is over 0.15 eV/Å. A learned potential proposes how the ions follow a strain or a field, and directions in which it slides are pinned. That can leave one cell's modulus a fifth too high. The moduli are Voigt's averages, an upper bound. Neighbours are counted within 1.32 times the cation's usual distance to its three nearest anions, and their means are over the cations. The mean bond length averages each kind of bond's median. The formation energy is from the elements' crystals and molecules, whose runs had their own cutoff and k-meshes, with no correction. The electrons' responses are plain r²SCAN's. The spectrum is of independent electrons on a finer mesh, with the empty bands raised by HSE06's shift. Tauc's line is fitted where α is 30,000 to 200,000 per cm, and no gap is given where it ends well below the cells' lowest transitions. The index is at 633 nm, from ε∞ in a finite field, with that spectrum's dispersion.", "check_against_measurements": {"summary": "Against measurements on dense films and bulk glasses of oxides and oxynitrides, this method's mean error, and its root-mean-square error in a change, were: density 1% low and 5% (45 cases); Young's modulus 18% low and 21% (29 cases); index 1% high and 3% (34 cases); dielectric constant κ 3% low and 37% (76 cases); Tauc gap 13% low and 23% (31 cases, and 1 with no value). Over amorphous materials of all sorts, they were 1% high and 2% for 50 bond lengths, and 1% high and 13% for 53 coordination numbers. No formation energy or thermal conductivity was compared.", "properties": {"density": {"bar": "met", "least_change_taken_as_resolved": "12%"}, "Young's modulus": {"bar": "missed, with an error in a change of 21% (23% among films), against a bar of 11% and 64% for predicting no change", "least_change_taken_as_resolved": "26%"}, "refractive index": {"bar": "missed, with an error in a change of 4.1% among films, against a bar of 3.5% and 19% for predicting no change", "least_change_taken_as_resolved": "7%"}, "dielectric constant κ": {"bar": "missed, with an error in a change of 37% (45% among films), against a bar of 15% and 90% for predicting no change", "least_change_taken_as_resolved": "57%"}, "mean bond length": {"bar": "missed, with an error in a change of 2.7% among films, against a bar of 2% and 22% for predicting no change", "least_change_taken_as_resolved": "4%"}, "mean coordination number": {"bar": "missed, with an error in a change of 13% (15% among films), against a bar of 10% and 69% for predicting no change", "least_change_taken_as_resolved": "17%"}}}, "atoms_in_the_cell": {"In": 12, "O": 61, "Sn": 15, "Zn": 13}, "density_g_per_cm3": 6.573, "youngs_modulus_gpa": 110.698, "mean_coordination": 5.4, "mean_bond_length_angstrom": 2.084, "formation_energy_ev_per_atom": -1.711, "bulk_modulus_gpa": 107.041, "shear_modulus_gpa": 41.69, "failures": [], "structure_from_the_learned_potential": {"cubic_cell_side_angstrom": 10.818, "positions_angstrom": {"In": [[2.614, 7.825, 9.791], [3.079, 1.415, 2.255], [5.738, 4.846, 5.944], [0.433, 10.054, 1.571], [4.436, 6.149, 3.404], [8.831, 3.0, 9.056], [10.136, 8.339, 9.46], [7.575, 5.079, 0.967], [8.847, 2.046, 2.522], [8.043, 7.555, 6.963], [0.524, 5.482, 0.258], [5.848, 5.34, 9.021]], "O": [[4.813, 2.222, 3.337], [2.406, 10.54, 3.581], [2.859, 7.571, 3.812], [10.031, 0.916, 5.919], [0.088, 3.791, 1.488], [8.006, 9.223, 5.659], [0.759, 6.53, 6.323], [6.413, 5.896, 4.176], [5.128, 3.696, 7.745], [3.915, 9.529, 9.055], [6.47, 1.036, 9.687], [6.228, 9.532, 0.196], [5.83, 0.501, 6.738], [5.191, 8.012, 5.369], [3.156, 7.311, 7.589], [10.239, 0.416, 3.191], [7.312, 4.217, 9.92], [9.368, 6.775, 8.266], [3.44, 9.616, 6.356], [7.41, 3.547, 2.298], [9.222, 1.903, 0.287], [4.825, 7.197, 9.615], [1.825, 8.731, 0.781], [6.866, 3.233, 5.477], [8.885, 6.697, 5.115], [0.704, 5.998, 3.386], [2.48, 6.198, 0.722], [1.386, 1.005, 1.008], [3.829, 5.083, 5.231], [3.194, 4.495, 2.764], [9.529, 3.476, 4.143], [5.341, 5.641, 1.267], [3.999, 2.11, 5.79], [10.346, 4.294, 9.648], [0.979, 9.342, 8.56], [5.07, 8.197, 2.354], [4.005, 4.793, 9.714], [1.029, 6.545, 9.21], [6.297, 6.322, 7.27], [6.667, 8.836, 8.032], [9.46, 4.019, 7.108], [3.701, 1.441, 8.819], [1.6, 0.702, 6.615], [7.657, 8.991, 2.887], [10.243, 7.186, 0.362], [7.16, 0.846, 1.708], [5.319, 10.455, 4.003], [4.291, 2.591, 0.761], [4.277, 10.801, 1.255], [1.848, 4.267, 7.455], [9.189, 9.99, 8.339], [0.008, 1.75, 8.942], [1.609, 2.348, 3.842], [0.521, 9.174, 5.413], [8.749, 6.054, 2.357], [9.39, 9.654, 0.457], [7.52, 7.118, 0.254], [2.024, 3.499, 10.392], [8.054, 1.771, 7.581], [10.453, 8.48, 2.891], [7.793, 1.18, 4.416]], "Sn": [[5.627, 7.6, 0.518], [3.586, 4.478, 0.813], [5.77, 1.48, 4.961], [3.788, 9.202, 4.417], [0.902, 0.558, 4.712], [10.734, 7.351, 4.62], [3.168, 3.364, 8.634], [8.782, 2.558, 5.815], [0.012, 0.177, 7.752], [4.756, 0.15, 10.132], [0.011, 5.343, 7.882], [6.027, 10.09, 2.168], [4.85, 8.39, 7.443], [8.91, 7.92, 1.632], [0.385, 2.412, 0.009]], "Zn": [[1.751, 7.338, 2.197], [2.599, 5.828, 6.44], [7.534, 10.448, 7.257], [6.077, 2.01, 8.005], [1.711, 8.583, 6.881], [8.264, 5.08, 3.941], [5.935, 2.471, 1.736], [8.022, 0.228, 10.719], [3.537, 0.656, 6.983], [8.797, 10.259, 4.278], [3.291, 3.309, 4.453], [6.957, 7.86, 4.429], [0.588, 4.058, 3.365]]}}, "structure_relaxed_by_dft": {"cubic_cell_side_angstrom": 10.798, "positions_angstrom": {"In": [[2.612, 7.811, 9.767], [3.076, 1.422, 2.256], [5.727, 4.849, 5.933], [0.444, 10.043, 1.575], [4.412, 6.138, 3.397], [8.809, 2.974, 9.043], [10.128, 8.33, 9.451], [7.594, 5.074, 0.947], [8.835, 2.033, 2.514], [8.028, 7.553, 6.965], [0.534, 5.465, 0.267], [5.836, 5.336, 9.01]], "O": [[4.813, 2.224, 3.326], [2.397, 10.514, 3.566], [2.833, 7.549, 3.82], [10.011, 0.909, 5.908], [0.083, 3.778, 1.492], [7.999, 9.21, 5.657], [0.75, 6.53, 6.32], [6.386, 5.872, 4.152], [5.118, 3.699, 7.725], [3.902, 9.52, 9.032], [6.458, 1.042, 9.67], [6.216, 9.514, 0.2], [5.803, 0.494, 6.73], [5.195, 7.993, 5.353], [3.164, 7.283, 7.578], [10.224, 0.415, 3.182], [7.304, 4.204, 9.891], [9.359, 6.77, 8.255], [3.427, 9.59, 6.333], [7.415, 3.552, 2.29], [9.21, 1.889, 0.291], [4.81, 7.192, 9.604], [1.824, 8.727, 0.767], [6.86, 3.238, 5.464], [8.844, 6.682, 5.109], [0.7, 5.982, 3.393], [2.488, 6.201, 0.73], [1.397, 1.006, 0.996], [3.818, 5.079, 5.218], [3.176, 4.484, 2.753], [9.517, 3.456, 4.13], [5.343, 5.624, 1.259], [3.987, 2.115, 5.788], [10.315, 4.28, 9.64], [0.99, 9.318, 8.544], [5.049, 8.185, 2.366], [3.989, 4.796, 9.683], [1.041, 6.513, 9.198], [6.289, 6.321, 7.26], [6.654, 8.832, 8.035], [9.442, 4.005, 7.094], [3.689, 1.442, 8.812], [1.605, 0.711, 6.607], [7.647, 8.973, 2.882], [10.222, 7.157, 0.356], [7.153, 0.853, 1.695], [5.298, 10.448, 3.994], [4.287, 2.592, 0.748], [4.27, 10.788, 1.261], [1.821, 4.246, 7.429], [9.179, 9.974, 8.34], [0.006, 1.739, 8.925], [1.603, 2.337, 3.839], [0.509, 9.167, 5.401], [8.734, 6.05, 2.364], [9.384, 9.636, 0.457], [7.508, 7.112, 0.251], [2.019, 3.496, 10.368], [8.03, 1.755, 7.561], [10.449, 8.461, 2.881], [7.772, 1.176, 4.406]], "Sn": [[5.614, 7.587, 0.526], [3.582, 4.475, 0.803], [5.754, 1.482, 4.954], [3.786, 9.177, 4.399], [0.903, 0.552, 4.707], [10.696, 7.336, 4.618], [3.157, 3.362, 8.603], [8.766, 2.548, 5.802], [0.021, 0.169, 7.734], [4.744, 0.153, 10.116], [0.003, 5.328, 7.875], [6.025, 10.081, 2.169], [4.848, 8.379, 7.423], [8.903, 7.907, 1.628], [0.384, 2.409, 0.007]], "Zn": [[1.738, 7.34, 2.195], [2.586, 5.813, 6.424], [7.524, 10.443, 7.253], [6.053, 2.014, 7.993], [1.708, 8.543, 6.861], [8.213, 5.032, 3.915], [5.932, 2.484, 1.723], [8.009, 0.213, 10.683], [3.544, 0.644, 6.979], [8.785, 10.24, 4.275], [3.273, 3.312, 4.455], [6.969, 7.825, 4.42], [0.578, 4.05, 3.369]]}}, "run_times": ["melt and quench on the learned potential PET-MAD-S 1.6 (with VASP's single points, to correct its pressure), 6 runs (99 to 101 atoms): 2,245 to 3,902 s each on 16 vCPUs (AMD EPYC, Intel Xeon).", "r²SCAN+rVV10 relaxation in VASP, 6 runs (99 to 101 atoms): 691 to 2,963 s each on 16 vCPUs (AMD EPYC, Intel Xeon).", "r²SCAN response to a field in VASP, 4 runs (99 to 101 atoms): 1,639 to 4,629 s each on 16 vCPUs (AMD EPYC, Intel Xeon).", "r²SCAN+rVV10 force constants in VASP, 4 runs (99 to 101 atoms): 1,855 to 2,652 s each on 16 vCPUs (AMD EPYC).", "r²SCAN+rVV10 elastic constants in VASP, 6 runs (99 to 101 atoms): 2,232 to 3,216 s each on 16 vCPUs (AMD EPYC, Intel Xeon).", "HSE06 levels in VASP, 4 runs (99 to 101 atoms): 214 to 348 s each on 16 vCPUs (AMD EPYC, Intel Xeon).", "r²SCAN optical spectrum in VASP, 4 runs (99 to 101 atoms): 1,733 to 2,744 s each on 16 vCPUs (AMD EPYC, Intel Xeon)."]}